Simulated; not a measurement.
{"formula": "FeB", "space_group": "Pnma", "property": "core-level shift in X-ray photoemission", "of": {"line": "B 1s", "reference": "ZrB₂, in space group 191"}, "method": {"name": "r²SCAN without spin–orbit coupling, with a core electron lifted to the Fermi level on one atom in a supercell of 96 atoms, and the valence electrons relaxed (ΔSCF). Our own script subtracts the reference crystal's result", "program": "VASP 6.6.1", "known_error": "Our only tests on magnets were ten lines of Fe, Co, Ni, NiO, Co₃Sn₂S₂, CuBi₂O₄ and VN (to which r²SCAN gives moments), of which divalent Cu's lay 1.5 eV below the measured one, and the others from 0.7 below to 0.4 above, while in ionic oxides without moments most lines were about 1 eV too high."}, "notes": ["The spins were started in the crystal's antiferromagnetic order. The reference, ZrB₂, is calculated with no moments allowed, so any shift includes what the moments themselves do.", "A positive shift is a higher binding energy than the reference's. The initial-state part is from the level's depth in the ground state, and the screening part is positive where the hole is screened less well than in the reference. Satellites, vibrations and surfaces are left out.", "The level's depth is from the crystal's own cell, and the screening part from two runs of the supercell with the same settings, with the hole and without. There the hole's atom is a species of its own, and the others may have softer PAW files.", "The reference was calculated at its measured structure.", "The remaining notes are on the crystal's structure and ground state.", "A real form can lie above another if it is made at high pressure or temperature. DFT can also misrank two forms, as r²SCAN puts rutile above anatase, and hcp Co above bcc.", "r²SCAN puts the magnetic metals Cr, Fe and Co too low in energy beside many of their compounds, so one that has been made can seem unstable, most of all where that element is among its competing phases.", "r²SCAN can give a metal moments that are too large, or that the real one lacks, and can choose the wrong order."], "caution": "The crystal's structure or ground state is in some doubt; see the notes after the results.", "structure": {"cell": {"a": 5.488, "b": 2.926, "c": 4.05}, "sites": [["Fe", "4c", 0.1806, 0.25, 0.1207], ["B", "4c", 0.0357, 0.25, 0.6155]], "relaxed_in": "r²SCAN", "starting_structure": "a measured one from the Crystallography Open Database"}, "values": {"binding_energy_from_the_fermi_level_eV": 187.97, "binding_energy_shift_eV": 0.07, "initial_state_part_eV": 0.32, "screening_part_eV": -0.24, "counted_from": "the Fermi level", "reference_counted_from": "the Fermi level"}, "ground_state": {"method": "r²SCAN", "program": "our DFT code", "energy_above_hull_meV_per_atom": 20, "magnetic_order": "antiferromagnetic"}, "notes_on_the_results": {"notes": ["The remaining notes are on the crystal's structure and ground state.", "The crystal lies 20 meV per atom above another structure of this formula, one from the Materials Project in space group Cmcm.", "In its magnetic order, a distortion strains the crystal by up to 0.3% and shifts atoms by up to 0.04 Å, which is averaged out in the structure that is given."]}, "run_times": {"this_property": ["VASP, r²SCAN ground state with its core levels, 2 runs: 29 s (3 atoms, 8,379 k-points) and 22 min (16 atoms, 648 k-points, spin-polarised) on 16 vCPUs (AMD EPYC).", "VASP, r²SCAN ΔSCF core-level binding energy from a ground state and a core-hole run, 2 runs: 12 min (81 atoms, 48 k-points) and 40 min (96 atoms, 36 k-points, spin-polarised) on 16 vCPUs (AMD EPYC).", "Together these used 20 vCPU-hours.", "Its runs, timed or not, include those on its reference."]}}